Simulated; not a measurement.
{"formula": "Pb2Cu2Br7", "space_group": "C2/m", "property": "effective masses", "method": {"name": "r²SCAN+rVV10 without spin–orbit coupling or phonons, as the bare bands' conductivity masses, averaged over each edge's carriers at 300 K", "program": "The DFT code and BoltzTraP2 26.3.1"}, "notes": ["A carrier's mass is the harmonic mean over directions.", "The distance to the next band is the least at one k-point, among the states within 0.1 eV of the edge.", "Spin–orbit coupling on its heavy atoms can change the masses markedly.", "The moments are held in their order, which a real crystal may have lost at 300 K. Another order, even of nearly the same energy, can halve or double a heavy mass.", "The remaining notes are on the crystal's structure and ground state.", "r²SCAN binds monovalent Cu in halides too weakly against divalent Cu and the metal, by 0.3 to 0.5 eV for each Cu atom in our tests against measurement. So it makes the real CuCl, CuBr and CuI unstable, and halides with less Cu too stable.", "Without a U, the gap in r²SCAN+rVV10 of a compound with moments on an open d shell can be several times too narrow.", "r²SCAN+rVV10 can choose the wrong magnetic order, or give one to a crystal that really has none."], "caution": "Some of these results are doubtful; see the notes after them.", "values": {"electron_mass_mₑ": 7.3, "electron_masses_by_direction_mₑ": {"along [10−1]": 3.5, "along b": 16, "at 19° from [101]": 16}, "electron_density_of_states_mass_mₑ": 7.9, "effective_density_of_conduction_states_at_300_K_per_cm3": 5.5e+20, "distance_to_the_next_conduction_band_of_its_spin_eV": 2.26, "hole_mass_mₑ": 4.9, "hole_masses_by_direction_mₑ": {"at 12° from a": 3.2, "along b": 5.8, "at 12° from the normal to the ab plane": 8.1}, "hole_density_of_states_mass_mₑ": 4.8, "effective_density_of_valence_states_at_300_K_per_cm3": 2.6e+20, "distance_to_the_next_valence_band_of_its_spin_eV": 0.0}, "structure": {"cell": {"a": 9.346, "b": 11.298, "c": 6.807, "beta": 98.54}, "sites": [["Pb", "4g", 0, 0.2903, 0], ["Cu", "4i", 0.2443, 0, 0.4325], ["Br", "2c", 0, 0, 0.5], ["Br", "4i", 0.6248, 0, 0.2301], ["Br", "8j", 0.2288, 0.3179, 0.7367]], "relaxed_in": "r²SCAN+rVV10", "starting_structure": "a calculated one from the Alexandria database"}, "ground_state": {"method": "r²SCAN+rVV10", "program": "dft", "energy_above_hull_meV_per_atom": 94, "magnetic_order": "antiferromagnetic"}, "notes_on_the_results": {"notes": ["The gap of these bands, 0.31 eV, is well under HSE06's, 1.21, but HSE06 can overstate the gaps of such compounds, so either may be the nearer.", "The magnetic cell is twice as large as the crystal's primitive cell. That folds the bands, so the next band can be the same one, brought from another wavevector.", "The remaining notes are on the crystal's structure and ground state.", "The crystal's relaxation moved far from the starting structure."], "on_the_method": {"known_error": "We have no test on magnets or on bands as narrow as its electrons' and holes', whose masses depend strongly on the functional, and whose real carriers often hop as small polarons."}}, "run_times": {"this_property": ["r²SCAN+rVV10 single point with band energies, 6 runs (22 atoms, 4×4×4 k-mesh, spin-polarised): from 24 s (bands at 1 k-point) to 4.0 min (bands at 320 k-points) on 16 vCPUs (Intel Xeon), summing to 11 min.", "BoltzTraP2, band interpolation and Boltzmann transport (22 atoms, 20 bands, 424 irreducible k-points): 4 s on 4 vCPUs (AMD EPYC).", "Together these used 3.0 vCPU-hours."]}}